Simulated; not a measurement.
{"property": "adsorption energy", "adsorbate": "ClF3", "adsorbate_name": "chlorine trifluoride", "adsorbate_formula": "ClF3", "surface": "bare RuAl(110)", "series": ["Adsorption of fluorinating gases on bare RuAl(110), changing the gas", "Adsorption of the compounds MF3 on bare RuAl(110), changing the central atom M", "Adsorption of ClF3 on bare silicides and aluminides, changing the compound"], "definition": "The energy of the slab with one adsorbate, less those of the relaxed clean slab and the free adsorbate, so that a negative one means binding. It has no zero-point, thermal or spin–orbit term.", "method": "Plane-wave PAW DFT, with a dipole correction and Gaussian smearing of 0.2 eV, extrapolated to none. r²SCAN+rVV10 relaxed the slabs at a cutoff of 570 eV with a shifted 2×2 mesh, and their energies are single points with a Γ-centred 3×3 mesh. rev-vdW-DF2 and vdW-DF2 each relaxed the lowest structure and its references again, with no search of its own (so a looser form may be lower in it) and with the slab scaled to its own lattice, at 510 eV (570 for vdW-DF2). The free adsorbate is in a box, at Γ with 0.01 eV of smearing. The DFT code's cutoffs are the middle of a smooth edge, and its single points have its search for lower electronic states. The slab's runs have no spin, though r²SCAN+rVV10 would lower the clean one's free energy at this smearing by 0.04 eV by making it magnetic, which is probably an artefact.", "slab": "The slab was cut from the bulk crystal, with 4 atomic layers. The lowest 2 are held at the bulk's places. Its cell has 32 Ru and 32 Al, and one adsorbate on one side, which is 1.00 per nm².", "search": "The learned potential PET-MAD with D3 and another learned potential proposed poses from 208 starts and 48 further moves. DFT took a few steps in 7 trials, and went on to relax 4. The search was for the whole molecule, and didn't look for its reactions, whose products may lie much lower. Starts were put in contact, so a barrier may lie between the gas and a structure here.", "known_errors": "Against 21 measured energies of atoms, CH₃, CO and NO on late transition metals, most at a higher coverage than ours, r²SCAN+rVV10 failed our check. It missed them by 0.55 eV on average (23% of their mean), always binding too strongly, and changes between like cases by 0.14 eV (38%). The other methods' errors in the energies were 20% in rev-vdW-DF2, 8% in vdW-DF2 and 8% in RPBE. For CO and NO alone r²SCAN+rVV10's error was 51%, and it put CO on another site on 4 of 5 metals where it is measured on top. None of those adsorbates had Cl or F. Against the RPA on its own structures, on Cu, Ru, Mo and TiN, r²SCAN+rVV10 bound molecules more strongly by 0.42 eV on average (44%, in 38 cases), and atoms and radicals by 0.45 eV (12%, in 17). rev-vdW-DF2 did so by 21% and 13%. In 70 random cases, two searches that were at least as thorough as this one differed by over 0.05 eV in five (by up to 1.2 eV, or about 50%), and in a sixth only one of them found a minimum with the molecule whole. So a lower structure is missed in a few per cent or more. In 25 cases, 1.3 to 2 times the area moved the energy by 0.02 eV on average (1%), and 0.19 at most. On ten metallic faces two more held layers moved CO's and O's energies by 0.06 eV on average (2%), and by 0.13 at most.", "outcome": "No start stayed whole when DFT relaxed it, even one that began with no bond to the surface, so there is no value for the whole adsorbate. The rest is for the lowest product of those starts or of the same at other sites, which needn't be the lowest that there is.", "energy_of_that_product_eV": {"r²SCAN+rVV10": -11.61, "rev-vdW-DF2": -10.67, "vdW-DF2": -11.23}, "agreement": "The 3 functionals agree on the sign. They span 0.94 eV, or 8% of r²SCAN+rVV10's value.", "in_r²SCAN+rVV10": {"geometry": {"about": "A bond here is a distance within 0.4 Å of the sum of two covalent radii, or 0.3 Å with H.", "binding": "It is split into Cl (bonded to the surface's Al and Ru), F (bonded to the surface's Al and Ru) and 2 × F (bonded to the surface's Al). Within the adsorbate 3 Cl–F bonds opened.", "bonds_to_the_surface": {"adsorbate F (which had bonds to 1 Cl) to surface Al": {"ang": [1.75, 1.76, 1.76], "bond_index_ICOBI": [0.48, 0.47, 0.47]}, "adsorbate Cl (which had bonds to 3 F) to surface Ru": {"ang": [2.53, 2.54], "bond_index_ICOBI": [0.23, 0.23]}, "adsorbate Cl (which had bonds to 3 F) to surface Al": {"ang": [2.33], "bond_index_ICOBI": [0.54]}, "adsorbate F (which had bonds to 1 Cl) to surface Ru": {"ang": [2.43], "bond_index_ICOBI": [0.09]}}, "height_of_its_lowest_F_over_the_outermost_Al_and_Ru_ang": 1.48, "largest_move_in_the_slab_but_for_H_ang": {"Al": 0.24}, "shortest_distance_to_its_periodic_images_ang": 3.41}, "rVV10's_term_within_the_whole_eV": -0.33, "bader_charges_e": {"net_on_the_adsorbate's_atoms": -3.22, "at_its_closest_bonds_before_and_after": {"adsorbate Cl (which had bonds to 3 F)": [1.31, -0.67], "surface Al": [1.72, 2.08], "adsorbate F (which had bonds to 1 Cl)": [-0.37, -0.85], "surface Ru": [-1.84, -1.65]}}, "dipole_of_the_free_adsorbate_debye": 0.57, "work_function_clean_and_covered_eV": [4.82, 5.29], "d_band_centre_of_the_clean_site_from_the_fermi_level_eV": {"Ru": -0.92}, "other_relaxed_structures": [{"binding": "It is split into Cl (bonded to the surface's Al and Ru), 2 × F (bonded to the surface's Al and Ru) and F (bonded to the surface's Al). Within the adsorbate 3 Cl–F bonds opened.", "energy_from_the_same_zero_eV": -11.52}], "structure": {"about": "In Å, from the slab's nearest atom, with z along the outward normal.", "cell_ang": [[11.907, 0.0, 0.0], [-5.954, 8.42, 0.0], [0.0, 0.0, 27.0]], "adsorbate": ["Cl 5.97 -1.40 1.85", "F 8.90 0.54 1.44", "F 0.04 -0.99 1.44", "F 2.95 0.54 1.44"], "nearest_atoms_of_the_slab": ["Al 0.00 0.00 0.00", "Al 2.99 -0.48 0.01", "Al 8.93 -0.48 0.01", "Al 5.95 -0.08 -0.07", "Ru 7.57 1.92 -0.05", "Ru 1.63 1.95 -0.05", "Ru 1.34 -2.43 -0.05", "Ru 4.35 1.92 -0.06", "Ru 10.28 1.95 -0.06", "Ru -1.34 -2.43 -0.06", "Ru 7.34 -2.42 -0.02", "Ru 4.58 -2.42 -0.02", "Al 5.96 -4.59 -0.10", "Al 2.98 1.87 -2.18", "Al 8.93 1.87 -2.18", "Ru 1.49 -0.24 -2.06", "Al 0.01 -2.35 -2.18", "Al 2.99 4.11 -0.09", "Al 8.92 4.11 -0.09", "Ru 10.42 -0.24 -2.06", "Ru 7.45 -0.24 -2.09"]}}, "as_the_other_functionals_relaxed_it": {"rev-vdW-DF2": {"lattice_longer_by_percent": 0.5, "binding": "It is split into Cl (bonded to the surface's Al and Ru) and 3 × F (bonded to the surface's Al). Within the adsorbate 3 Cl–F bonds opened.", "bond_from_its_F_to_Al_ang": 1.76}, "vdW-DF2": {"lattice_longer_by_percent": 2.7, "binding": "It is split into Cl (bonded to the surface's Al and Ru) and 3 × F (bonded to the surface's Al). Within the adsorbate 3 Cl–F bonds opened.", "bond_from_its_F_to_Al_ang": 1.75}}, "orbital_levels_from_the_vacuum_eV": {"about": "An empty level within 1.2 eV of the vacuum is left out.", "r²SCAN+rVV10": {"free_adsorbate": {"highest_filled": -8.42, "lowest_empty": -4.98}}}, "runs_below": "They are those on the slab with its adsorbate, and any that ran out of memory. The references' had like inputs, and are left out with their warnings. The first steps were stopped after six on purpose, which the DFT code can call a failure.", "run_times": ["relaxations with a learned potential, and not DFT (68 atoms): 29 s on one shared H100.", "search for poses with the learned potential PET-MAD-S 1.6.0 and D3 (68 atoms): 364 s on 16 vCPUs (Intel Xeon).", "r²SCAN+rVV10 first steps from several poses in the DFT code, 2 runs (68 atoms): 306 to 319 s each on 8 vCPUs (AMD EPYC).", "r²SCAN+rVV10 relaxation, 2 runs (68 atoms): 275 to 1,723 s each on 8 vCPUs (AMD EPYC, Intel Xeon).", "r²SCAN+rVV10 single point, 2 runs (68 atoms): 182 to 502 s each on 8 vCPUs (AMD EPYC).", "rev-vdW-DF2 relaxation (68 atoms): 130 s on 8 vCPUs (Intel Xeon).", "rev-vdW-DF2 single point (68 atoms): 45 s on 8 vCPUs (AMD EPYC).", "vdW-DF2 relaxation (68 atoms): 200 s on 8 vCPUs (Intel Xeon).", "vdW-DF2 single point (68 atoms): 101 s on 8 vCPUs (AMD EPYC)."]}